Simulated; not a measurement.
{"formula": "BaGa2Br6", "space_group": "R3", "property": "one free layer's structure and bands, and the energy to peel it off the crystal", "method": {"name": "r²SCAN+rVV10, with HSE06 for the gap that is marked so", "program": "dft", "known_error": "In our tests its exfoliation energies lay within the wide scatter of measurements for three crystals and 35% under the one measurement for a fourth, the gaps of 11 monolayers were on average a fifth narrower than tunnelling spectra give on a substrate (which itself narrows them), and the ionisation energies of three dichalcogenides were within 0.15 eV of the usual values on a substrate, so that with the narrow gaps their affinities came out 0.4 to 0.6 eV too large, while wide-gap BN's ionisation energy was 1.5 eV too small. Those tests were all without HSE06."}, "notes": ["The layer's values leave out spin–orbit coupling.", "The shortest contact between the crystal's layers is Br–Br.", "The layer was relaxed with about 14 Å of vacuum between its images, keeping its symmetry, and wasn't tested for distortions or unstable vibrations. Its cell is converged to about 0.3% by its stress, with any steps made between relaxations in fixed cells.", "The space group and the ground state are the bulk crystal's, as are the sizes of the errors in the later notes, though their warnings about the method hold for the layer too.", "The remaining notes are on the crystal's structure and ground state.", "The gap of a halide in r²SCAN+rVV10 is typically 25 to 35% too narrow, by our tests."], "caution": "Some of these results are doubtful; see the notes after them.", "structure": {"free_layer": {"layer_group_in_its_standard_setting": "p312", "cell": {"a": 7.066, "b": 7.066, "gamma": 120.0}, "columns": ["element", "x", "y", "height_Å"], "atoms": [["Ba", 0.0, 0.0, 0.0], ["Ga", 0.3333, 0.6667, -1.202], ["Ga", 0.3333, 0.6667, 1.202], ["Br", 0.0159, 0.6577, -2.111], ["Br", 0.3423, 0.3582, -2.111], ["Br", 0.6418, 0.9841, -2.111], ["Br", 0.0159, 0.3582, 2.111], ["Br", 0.3423, 0.9841, 2.111], ["Br", 0.6418, 0.6577, 2.111]], "relaxed_in": "r²SCAN+rVV10"}, "bulk_crystal": {"cell": {"a": 7.038, "c": 22.167}, "sites": [["Ba", "3a", 0, 0, 0], ["Ga", "3a", 0, 0, 0.2774], ["Ga", "3a", 0, 0, 0.3858], ["Br", "9b", 0.0087, 0.3618, 0.093], ["Br", "9b", 0.0159, 0.6613, 0.9033]], "relaxed_in": "r²SCAN+rVV10", "starting_structure": "a calculated one from the Open Quantum Materials Database"}}, "values": {"exfoliation_energy_meV_per_Å2": 9.8, "exfoliation_energy_meV_per_atom": 47, "layer_band_gap_eV": 3.88, "layer_gap_is_direct": false, "layer_least_direct_gap_eV": 4.03, "layer_valence_top_at": "K", "layer_conduction_bottom_at": "Γ", "layer_band_gap_hse06_eV": 4.47, "layer_ionisation_energy_eV": 7.03, "layer_electron_affinity_eV": 3.15, "layer_magnetic_order": "none", "layer_thickness_between_outermost_nuclei_Å": 4.22, "layer_strain_when_freed_percent": 0.4, "layer_spacing_in_the_crystal_Å": 7.39, "shortest_contact_between_layers_Å": 3.93}, "ground_state": {"method": "r²SCAN+rVV10", "program": "dft", "energy_above_hull_meV_per_atom": 36, "magnetic_order": "none"}, "notes_on_the_results": {"notes": ["Where the edges lie is less sure than the gap, since other valleys may come close.", "In HSE06, by the DFT code, at the same positions and without spin–orbit coupling, the layer's gap is 4.47 eV, indirect by 0.17 eV. The crystal's gap in HSE06 is 4.21 eV.", "The remaining notes are on the crystal's structure and ground state.", "The crystal's relaxation moved far from the starting structure."]}, "run_times": {"this_property": ["r²SCAN+rVV10 single point, 9 runs (9 atoms): from 6 s to 17 s (both of those: 4×4×4 k-mesh) on 4 vCPUs (AMD EPYC), summing to 86 s.", "r²SCAN+rVV10 relaxation in a fixed cell, 3 runs (9 atoms, 16 k-points, cell with vacuum): from 8 s (5 steps) to 10 s (6 steps) on 16 vCPUs (AMD EPYC), summing to 27 s.", "r²SCAN+rVV10 single point with band energies, 2 runs (9 atoms, 16 k-points, cell with vacuum): 13 s (bands at 28 k-points) and 19 s (bands at 43 k-points) on 16 vCPUs (AMD EPYC).", "HSE06 single point with band energies, 2 runs (9 atoms): 17 s (25 k-points, bands at 3 k-points) and 41 s (9 k-points, bands at 6 k-points, cell with vacuum) on 16 vCPUs (AMD EPYC).", "Together these used 37 vCPU-minutes."]}}